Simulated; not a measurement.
{"film": "Ni2Si", "face": "δ-Ni₂Si(100)", "precursor": "Ni(iPr-dad)2", "co_reactants": ["SiCl4", "H2"], "abbreviations": {"iPr-dad": "1,4-diisopropyl-1,4-diazabutadiene, C8H16N2"}, "about": "A calculated cycle of thermal atomic layer deposition (ALD), in growth on one face of the film itself, so it says nothing of nucleation on another material. Its values are calculated, and use a measurement only where they say so. The precursor and the process may never have been tried, and volatility wasn't calculated. * marks an adsorbed species, (g) a gas and (s) a solid. Formulas show which atoms are joined, and no multiple bonds.", "caveat": "In rev-vdW-DF2's tests of this slab with Cl, CO and an adatom, a finer k-mesh than the energies' moved an energy of adsorption by up to 0.007 eV (0.5%), a wider cell (where the site was the same) by 0.009 eV (0.7%), and more held layers by 0.07 eV (5.0%), where the percentages are of those energies' mean size. The film is taken to be this form of the crystal, though it may grow in another, or be amorphous.", "series": ["Thermal ALD on δ-Ni₂Si(100) with SiCl4 and then H2, in which the metal's precursor changes", "Thermal ALD on δ-Ni₂Si(100) from Ni(iPr-dad)2, in which the co-reactant changes", "Thermal ALD from Ni(iPr-dad)2 and SiCl4 and then H2, in which the film or its face changes"], "conditions": "Ni(iPr-dad)2 at 10 Pa for 2 s, then SiCl4 at 100 Pa for 10 s, then H2 at 100 Pa for 10 s, each followed by 5 s in vacuum.", "method": {"slab": "The slab was cut from the crystal at rev-vdW-DF2's lattice (a = 5.016, b = 3.715, c = 7.040 Å), and is 6.9 Å thick, with its lowest 44% of atoms held and Ni outermost. In rev-vdW-DF2 it had the lowest surface energy, by only 1 to 3%, of 57 endings of 9 low-index faces that aren't polar, each in its smallest cell, at chemical potentials midway between those of the film's equilibria with its two neighbouring solids.", "dft": "Plane-wave PAW DFT in our DFT code. Each adsorbed fragment and each step was calculated alone on a slab about 11 to 14 Å wide. Learned potentials proposed poses and paths, and rev-vdW-DF2 gave the structures and the adsorbates' harmonic vibrations. r²SCAN+rVV10, optB88-vdW and RPBE are single points on those. optB88-vdW is close kin to rev-vdW-DF2, so their agreement shows little. RPBE has no dispersion, and can leave a molecule unbound on those structures, which acts as a false barrier to its landing, so its kinetics means little for bulky precursors.", "network": "The steps were listed by rule: the loss of each ligand, the scissions of small fragments, chosen transfers of H and of ligands, and the ways to volatile products. A step outside that list may be faster. A metal complex or silane that any of our cycles doses is taken only in the pose in which it lands, even where a step makes it on the face. Some have a form that is lower by 0.2 to about 2 eV, so such a step can be far too slow. A larger ligand breaks down only by the one or two routes that a rough search with the learned potential PET-MAD found easiest, and takes H in one order. That choice matters: for one Ru precursor, adding other cycles' carbon fragments cut the growth 7 to 600 times, and the precursor's own deposition thousands of times.", "rates": "Harmonic transition-state theory, on the adsorbates' own modes less a saddle's lowest, with those under 50 cm⁻¹ raised to that, and ideal gases with their full entropy. There's no tunnelling, and equivalent paths count once. Diffusion and a molecule's landing in its adsorbed state are assumed to have no barrier. An atom joins or leaves a solid, with no barrier, as a bare adatom. On a flat face a lone one usually lies well above the solid, so the last ligand may leave more easily at a real step or island. A metal atom can also do so with one of the face's O, as at a kink, and in a further run with one halogen. Either can give etching, which may or may not be real. Where DFT's layers of a compound film's own elements, or of Al or Zn, gather into islands, atoms also pass straight between those and the solids, which can speed etching as well as growth, though a step's values are a lone adatom's. Other atoms first have to leave theirs.", "simulation": "Our own mean-field rate equations, with 15 sites a nm² and nothing fitted to measurements, ran from the clean face for up to 100 cycles. Residues can go on building up for thousands, so even a growth that isn't marked as still changing may later fall, or stop. By-products never return, one with a metal, Si or B but no C or H leaves no faster than its vapour pressure in that functional allows (where it isn't also a reactant, and the calculated solids and 100 Pa of O2 can make it up; RPBE's is often many powers of ten above the others', and can give false etching), and the face keeps its structure. In a cycle, residues stay on top and block the face, and a solid that their chemical potentials favour is only noted. The precursor was also run by itself, on the steps that all its cycles on this face share, and once more with its metal's carbides, nitrides, oxides and phosphides free to grow and one atomic layer of the film within reach. Any carbon of its own can also become graphite, with no barrier, in a third such run, and in no other. In those three its own O, and its N except on a nitride, are crowded as its other fragments are. No other solid has a surface of its own, so the model can miss the growth of an oxide that ends a real window. The cycles ended sooner only where they repeated exactly, or were very slow to integrate. Any others are marked as still changing if their deposit varied by over 5% plus 0.005 atoms a nm² in the last 30, unless they swing. A swing's mean can depend on the time steps. The metal and each calculated compound of the film's two elements can grow, with no barrier to nucleation or to mixing, though a bare metal atom reaches a compound only through its pure solid, and one atomic layer of the earlier film can react in each cycle, or in the whole of a reactant's run by itself. Many windows rest on that depth. Si or B that nothing takes up stays adsorbed, so its dose limits itself by assumption. Bare foreign adatoms that are under 1e-20 a site name no solid, unless the face also holds islands of them, or bare carbon chains.", "crowding": "A fragment's binding weakens as in DFT's layers of it, or of one with the same two or more atoms other than H, and steeply beyond the densest, which a small cell can make too sharp for a large ligand. Any other, and NH3, is raised by the layer's spreading pressure times its van der Waals footprint, and if it's volatile by at most its binding. Any attraction in DFT's layers is left out, unless single atoms gather into islands. A gas with a calculated vapour pressure counts as volatile above 1e-4 Pa, a sharp switch that can itself start or stop the growth. Only this cycle's own layers lend their curves, so another cycle on this face may crowd the same fragment differently. A molecule that may lie on top of the layer takes almost no room, so one that evaporates slowly can pile up past a layer. A metal complex's saddle is raised as its reactants are, and any other by the mean of its two sides. There are no hydrogen bonds between unlike species, so NH3 and H2O are hindered too much. In 5678 of our rev-vdW-DF2 calculations of a fragment or a saddle in a layer of another, made after this rule was chosen, the mean rise was 0.52 eV, and 0.80 eV by this rule, whose mean error was 0.50 eV (77% of the rises' mean size). 40% of those layers were of O, CO, Cl or F, and 75% on pure metals. A full layer can jam, since a step's products need their whole size in it, which can give a false lack of growth. Growth can be very sensitive to those sizes: making one residue 7% smaller cut one cycle's a hundredfold, and giving fragments that differ only in H their own sizes, in place of one, moved some onsets by over 200 K, in several functionals alike. The model also assumes that H crowds only H, that bare metal atoms crowd only each other, that a co-reactant's own O, N, halogen, Si, B, Al or Zn species crowd only each other (but for O beside a halide or oxide precursor), and that all the rest crowd each other. In DFT's layers those groups do crowd each other. The assumption stands in for a real layer's defects and for reactions on top of it, so the groups' amounts can add up to more than a real face holds. One further run has a single group. Where a layer was calculated in two cells, and its lone fragment binds more strongly in the wider one than in the narrower, that gain is left out, as is any smaller repulsion."}, "checks_against_measurements": ["This model missed our pass mark against published processes (70% of each outcome right, and temperatures within 50 K, better than guessing their median and 75% in order). So did an earlier version, whose cases guided its changes. It ran at its own doses, on flat faces, and is fitted to no case, but wasn't built blind to any. Growth counted, self-limited or not, at any temperature that the paper tried, unless one foreign solid stayed favoured. The figures are rev-vdW-DF2's. Its new cases are too few for a pass. Of 6 processes that grew the metal, it grew it in 3, but all of those are just old cases with one more dose. In 6 that grew an oxide or a nitride, it grew no metal, but nothing else either. For 7 precursors, its temperatures of decomposition were a mean 219 K from the published ones (42% of the absolute temperature; +162 K with its sign), or 120 K (23%; +40 K) if their carbon can become graphite, against 85 K for guessing their median. Many of the published ones are only upper bounds, and one is disputed. On the old cases, which are no test of the changes, it grew the metal in 19 of the 24 that did (RPBE in 4, and rev-vdW-DF2 in 2 if every adsorbate crowds every other), and wrongly in 3 of the 11 that didn't. It was off by 78 K (16%; +58 K) in 18 lowest reported temperatures of growth, against 47 K for guessing, and by 267 K (50%; +255 K) in 8 of decomposition, or 126 K (24%; +37 K) with graphite, against 86 K. Temperatures outside 50 to 650 °C count as those ends, and without graphite 9 of the 15 precursors didn't decompose below 650 °C. Most of the processes that grew the metal burn the ligands of Ru, Rh or Ir, and none confirms the model's growth from a chloride, or of a silicide or an aluminide.", "Against the tabulated enthalpies of 26 whole reactions of 12 precursors (halides, carbonyls and RuO₄), for each molecule of precursor, the mean absolute error was 1.57 eV (47% of the mean size) in rev-vdW-DF2, 1.59 (47%) in r²SCAN+rVV10, 1.94 (57%) in optB88-vdW and 1.76 (52%) in RPBE. Every one was too far uphill in every method, so the methods' spread doesn't show this error. VASP repeated three of them in all but RPBE, and was a further 0.05 to 0.36 eV uphill (2% to 13% of the error). In rev-vdW-DF2, 93 differences between them of over 0.3 eV (5.1 on average) were 15% off, and 95% had the right sign. So rev-vdW-DF2 missed our pass mark (0.5 eV and 15%). For 3 that burn two precursors' ligands, the mean absolute error was 5.53 eV (8.9% of the mean size) in rev-vdW-DF2, 4.46 (7.1%) in r²SCAN+rVV10, 5.67 (9.1%) in optB88-vdW and 4.88 (7.8%) in RPBE. So rev-vdW-DF2 missed our pass mark (the same).", "Against 15 barriers of small molecules on Ru, Rh, Ir and NiAl, derived from measurements (three are those of functionals that match molecular beams, one of them RPBE), the mean absolute error was 0.41 eV (46% of the mean size) in rev-vdW-DF2, 0.50 (55%) in r²SCAN+rVV10, 0.35 (39%) in optB88-vdW and 0.16 (18%) in RPBE. On average rev-vdW-DF2 put the 7 from the gas 0.56 eV (77%) too low, the 5 splittings on the surface 0.29 eV (31%) too low and the 3 recombinations 0.28 eV (22%) too high. In rev-vdW-DF2, 29 differences between them of over 0.2 eV (0.87 on average) were 58% off, and 86% had the right sign. So rev-vdW-DF2 missed our pass mark (0.2 eV and 25%, with differences under 50% off and 85% right in sign). RPBE met it. Trends between faces are barely tested. No measured case had a halogen, a precursor or a large ligand, or was on Mo or a silicide.", "Against 9 binding energies of H, O and small molecules on Ru, Rh and Ir, derived from measurements, the mean absolute error was 0.33 eV (29% of the mean size) in rev-vdW-DF2, 0.49 (43%) in r²SCAN+rVV10, 0.33 (29%) in optB88-vdW and 0.29 (25%) in RPBE. In rev-vdW-DF2, all of them were too strong. RPBE's error is mostly that of NH₃ and two alkanes, which it binds too weakly or not at all. In rev-vdW-DF2, 7 differences between them of over 0.2 eV (0.61 on average) were 25% off, and 100% had the right sign. So rev-vdW-DF2 missed our pass mark (0.2 eV and 25%, with differences under 50% off and 85% right in sign). Trends between faces are barely tested. No measured case had a halogen, a precursor or a large ligand, or was on Mo or a compound."], "this_network": {"fragments": 86, "steps": {"with a saddle": 119, "dropped, since a fragment of theirs falls apart by itself": 1, "left out for want of a value": 1}, "layers": 18, "left_out": ["Ni(CH3CH(CH2)NCHCHNCH(CH3)CH3)* → Ni* + CH3CH(CH2)NCHCHNCH(CH3)CH3*"]}, "how_steps_are_given": "Each functional's list is the reaction energy and the barrier (electronic, in eV), and log10 of the rate constant per second at 200, 300 and 400 °C. All are for the bare face, and count from reactants that lie apart, so crowding changes them. A rate is the constant times each reactant's coverage, and a landing's is for one site at its dose's pressure. The bonds and the prefactor are rev-vdW-DF2's, and the prefactor goes with the electronic barrier at 300 °C. The lists of fastest steps rank only scissions, chosen transfers and desorption, and not additions or most other reverse steps, which may be faster.", "cycle": {"simulation": "rev-vdW-DF2's at 350 °C", "outcome": "self-limited growth; a dose converts or removes nearly all of the main solid within reach, so the amounts may depend on that assumed depth", "its last cycle's balance for each Ni atom, to two figures, without traces but with side reactions, which an endless supply of gas can make huge": "Ni(iPr-dad)2(g) + 0.52 SiCl4(g) → 0.0071 Ni31Si12(s) + 0.39 Ni2Si(s) + 0.51 iPr-dad(g) + 0.98 CH3CHCH2(g) + 0.95 CH2CCH2(g) + 0.05 SiCl2(g) + 1.4 C2H4(g) + 0.12 C2H2(g) + 3 HCN(g) + 1.6 H2(g) + 2 HCl(g)", "route": "One closed route along that cycle's net flows, for one unit of Ni2Si. Others run beside it, so its net reaction needn't be the balance. On balance this route takes up no H2.", "net": {"reaction": "2 Ni(iPr-dad)2(g) + SiCl4(g) → Ni2Si(s) + 2 iPr-dad(g) + 6 C2H4(g) + 4 HCN(g) + 4 HCl(g)", "electronic energy, and free energy at 200, 300 and 400 °C with each gas at 1 bar, in eV": {"rev-vdW-DF2": [13.38, 1.7, -0.46, -2.6], "r²SCAN+rVV10": [14.62, 2.93, 0.77, -1.37], "optB88-vdW": [13.5, 1.81, -0.34, -2.48], "RPBE": [8.75, -2.94, -5.09, -7.24]}, "agreement": "The functionals disagree on the sign at 300 °C, where they differ by up to 5.86 eV, or 352% of its mean size.", "by_other_methods": {"about": "Enthalpy at 298 K, partly from measurement. The gases and the solid's free atoms are in each method, in Gaussians, with rev-vdW-DF2's vibrations. The atoms condense by their elements' measured enthalpies of sublimation (CRC Handbook, 2000), and a compound forms from its elements in rev-vdW-DF2. It has no spin–orbit coupling, whose lowering of a heavy atom would put deposition further downhill. No rate or simulation uses it. Against the tabulated enthalpies of 12 reductions of gaseous halides and oxides by H₂, the mean absolute error was 0.46 eV (20% of the mean size) in ωB97M-V, 0.55 (23%) in ωB97M(2) and 0.35 (15%) in CCSD(T). So ωB97M-V missed our pass mark (0.5 eV and 15%). On the 26 reactions by which the slabs' methods were checked, the mean absolute error was 0.72 eV (21% of the mean size) in ωB97M-V, 0.85 (25%) in ωB97M(2) and 0.32 (9.4%) in CCSD(T). On the 3 that burn ligands, the mean absolute error was 1.68 eV (2.7% of the mean size) in ωB97M-V, 1.68 (2.7%) in ωB97M(2) and 0.32 (2.1%) in CCSD(T) (on the 1 that gave a value). No scored case had Rh or Ir. The double hybrid ωB97M(2) can break down on Ni and Co complexes: it gives 4.0 eV for Ni(CO)4 → Ni + 4 CO, over twice CCSD(T)'s 1.9. No scored case had Co.", "enthalpy_at_25_°C_eV": {"ωB97M-V": 10.36, "ωB97M(2)": 10.98}}}, "doses": [{"dose": "Ni(iPr-dad)2", "sum": "24/7 Ni2Si(s) + 2 Ni(iPr-dad)2(g) → 2/7 Ni31Si12(s) + 2 iPr-dad(g) + 4 HCN(g) + 14 H2(g) + 6 C2*", "steps": [{"step": "Ni(iPr-dad)2(g) → Ni(iPr-dad)2*", "times": "2", "rev-vdW-DF2": [-2.17, 0.0, 3.6, 3.6, 3.6], "r²SCAN+rVV10": [-2.9, 0.0, 3.6, 3.6, 3.6], "optB88-vdW": [-2.31, 0.0, 3.6, 3.6, 3.6], "RPBE": [0.31, 0.31, -6.8, -6.2, -5.7]}, {"step": "Ni(iPr-dad)2* → Ni(CH3CH(CH2)NCHCHNCH(CH3)CH3)(iPr-dad)* + H*", "times": "2", "rev-vdW-DF2": [-0.94, 0.95, 3.3, 4.9, 6.1], "r²SCAN+rVV10": [-0.75, 1.05, 2.3, 4.1, 5.4], "optB88-vdW": [-0.8, 1.01, 2.7, 4.4, 5.7], "RPBE": [-0.04, 0.89, 4.0, 5.5, 6.6], "bonds_at_the_saddle": "C–H 1.73 Å", "log10_prefactor": 13.3}, {"step": "Ni(CH3CH(CH2)NCHCHNCH(CH3)CH3)(iPr-dad)* → Ni(iPr-dad)* + CH3CH(CH2)NCHCHNCH(CH3)CH3*", "times": "2", "rev-vdW-DF2": [-0.7, 0.34, 10.0, 10.7, 11.2], "r²SCAN+rVV10": [-0.8, 0.44, 9.0, 9.8, 10.4], "optB88-vdW": [-0.5, 0.32, 10.3, 10.9, 11.4], "RPBE": [-0.93, 0.1, 12.6, 12.8, 13.0], "bonds_at_the_saddle": "Ni–N 3.01 Å", "log10_prefactor": 13.7}, {"step": "Ni(iPr-dad)* → Ni* + iPr-dad*", "times": "2", "rev-vdW-DF2": [0.12, 0.51, 7.6, 8.6, 9.3], "r²SCAN+rVV10": [0.15, 0.66, 6.0, 7.3, 8.2], "optB88-vdW": [0.07, 0.36, 9.1, 9.8, 10.3], "RPBE": [0.19, 0.19, 10.8, 11.2, 11.5], "bonds_at_the_saddle": "Ni–C 2.92 Å", "log10_prefactor": 13.0}, {"step": "CH3CH(CH2)NCHCHNCH(CH3)CH3* → CH3CH(CH3)NCHCHNC(CH2)CH3* + H*", "times": "2", "rev-vdW-DF2": [-0.37, 0.68, 6.7, 7.7, 8.4], "r²SCAN+rVV10": [-0.46, 0.56, 7.9, 8.7, 9.3], "optB88-vdW": [-0.23, 0.88, 4.6, 6.0, 6.9], "RPBE": [0.0, 1.08, 2.4, 4.1, 5.4], "bonds_at_the_saddle": "C–H 1.59 Å", "log10_prefactor": 13.7}, {"step": "iPr-dad* → iPr-dad(g)", "times": "2", "rev-vdW-DF2": [2.68, 2.68, -7.9, -3.1, 0.3], "r²SCAN+rVV10": [3.12, 3.12, -12.6, -7.0, -3.0], "optB88-vdW": [2.63, 2.63, -7.4, -2.7, 0.6], "RPBE": [0.35, 0.35, 13.0, 13.1, 13.1], "log10_prefactor": 20.4}, {"step": "CH3CH(CH3)NCHCHNC(CH2)CH3* → CH3CH(CH3)NCHCNC(CH2)CH3* + H*", "times": "2", "rev-vdW-DF2": [0.28, 0.87, 6.7, 8.1, 9.1], "r²SCAN+rVV10": [0.37, 0.99, 5.3, 7.0, 8.2], "optB88-vdW": [0.2, 0.81, 7.2, 8.6, 9.5], "RPBE": [-0.32, 0.27, 13.0, 13.1, 13.1], "bonds_at_the_saddle": "C–H 1.50 Å", "log10_prefactor": 15.7}, {"step": "CH3CH(CH3)NCHCNC(CH2)CH3* → CH3CH(CH2)NCHCNC(CH2)CH3* + H*", "times": "2", "rev-vdW-DF2": [0.44, 0.84, 4.1, 5.4, 6.4], "r²SCAN+rVV10": [0.38, 0.79, 4.7, 5.9, 6.7], "optB88-vdW": [0.63, 1.06, 1.7, 3.4, 4.7], "RPBE": [1.05, 1.42, -2.1, 0.3, 2.0], "bonds_at_the_saddle": "C–H 1.64 Å", "log10_prefactor": 12.8}, {"step": "CH3CH(CH2)NCHCNC(CH2)CH3* → CH3CH(CH2)NCHCNC(CH2)CH2* + H*", "times": "2", "rev-vdW-DF2": [0.32, 0.89, 4.0, 5.5, 6.5], "r²SCAN+rVV10": [0.3, 0.89, 4.1, 5.5, 6.6], "optB88-vdW": [0.41, 0.98, 3.1, 4.7, 5.9], "RPBE": [0.39, 0.91, 3.8, 5.3, 6.4], "bonds_at_the_saddle": "C–H 1.68 Å", "log10_prefactor": 13.3}, {"step": "CH3CH(CH2)NCHCNC(CH2)CH2* → CH3CH(CH2)NCHCNCCH2* + CH2*", "times": "2", "rev-vdW-DF2": [0.95, 1.32, -1.0, 1.4, 3.0], "r²SCAN+rVV10": [0.97, 1.22, 0.0, 2.2, 3.7], "optB88-vdW": [0.92, 1.36, -1.5, 0.9, 2.7], "RPBE": [0.71, 1.32, -1.0, 1.4, 3.0], "bonds_at_the_saddle": "C–C 2.13 Å", "log10_prefactor": 12.9}, {"step": "CH3CH(CH2)NCHCNCCH2* → CH3CH(CH2)NCHCNC* + CH2*", "times": "2", "rev-vdW-DF2": [0.44, 1.42, -1.4, 1.1, 2.9], "r²SCAN+rVV10": [0.43, 1.27, 0.2, 2.4, 4.0], "optB88-vdW": [0.38, 1.45, -1.8, 0.8, 2.6], "RPBE": [0.41, 1.64, -3.8, -0.8, 1.3], "bonds_at_the_saddle": "C–C 2.10 Å", "log10_prefactor": 13.6}, {"step": "CH3CH(CH2)NCHCNC* → CH3C(CH2)NCHCNC* + H*", "times": "2", "rev-vdW-DF2": [-0.17, 0.69, 6.6, 7.7, 8.5], "r²SCAN+rVV10": [-0.3, 0.6, 7.7, 8.6, 9.2], "optB88-vdW": [0.01, 0.9, 4.4, 5.9, 6.9], "RPBE": [0.07, 0.8, 5.5, 6.8, 7.7], "bonds_at_the_saddle": "C–H 1.36 Å", "log10_prefactor": 13.8}, {"step": "CH3C(CH2)NCHCNC* → CH3C(CH2)NCHC* + CN*", "times": "2", "rev-vdW-DF2": [-0.37, 0.87, 4.3, 5.9, 7.0], "r²SCAN+rVV10": [-0.53, 0.82, 4.7, 6.2, 7.3], "optB88-vdW": [-0.48, 0.81, 4.9, 6.4, 7.4], "RPBE": [-0.35, 0.72, 5.9, 7.2, 8.1], "bonds_at_the_saddle": "N–C 1.94 Å", "log10_prefactor": 13.5}, {"step": "CH3C(CH2)NCHC* → CH2C(CH2)NCHC* + H*", "times": "2", "rev-vdW-DF2": [0.32, 0.87, 4.8, 6.2, 7.2], "r²SCAN+rVV10": [0.26, 0.87, 4.8, 6.2, 7.2], "optB88-vdW": [0.41, 0.98, 3.7, 5.3, 6.4], "RPBE": [0.47, 1.01, 3.3, 4.9, 6.1], "bonds_at_the_saddle": "C–H 1.64 Å", "log10_prefactor": 13.9}, {"step": "CH2C(CH2)NCHC* → CH2C(CH2)N* + CHC*", "times": "2", "rev-vdW-DF2": [0.18, 1.34, -0.1, 2.3, 4.0], "r²SCAN+rVV10": [0.13, 1.37, -0.5, 2.0, 3.7], "optB88-vdW": [0.18, 1.34, -0.2, 2.3, 4.0], "RPBE": [-0.05, 1.18, 1.6, 3.7, 5.2], "bonds_at_the_saddle": "C–N 1.98 Å", "log10_prefactor": 14.1}, {"step": "CH2C(CH2)N* → CH2CN* + CH2*", "times": "2", "rev-vdW-DF2": [0.53, 1.36, -0.7, 1.8, 3.5], "r²SCAN+rVV10": [0.46, 1.36, -0.7, 1.8, 3.5], "optB88-vdW": [0.43, 1.42, -1.3, 1.2, 3.0], "RPBE": [0.22, 1.39, -1.0, 1.5, 3.2], "bonds_at_the_saddle": "C–C 2.06 Å", "log10_prefactor": 13.7}, {"step": "CH2CN* → CN* + CH2*", "times": "2", "rev-vdW-DF2": [0.38, 1.04, 1.8, 3.6, 4.9], "r²SCAN+rVV10": [0.28, 1.0, 2.3, 4.0, 5.3], "optB88-vdW": [0.4, 1.13, 0.9, 2.9, 4.3], "RPBE": [0.47, 1.21, 0.0, 2.2, 3.7], "bonds_at_the_saddle": "C–C 1.87 Å", "log10_prefactor": 12.8}, {"step": "CH2* → CH* + H*", "times": "4", "rev-vdW-DF2": [0.26, 0.86, 5.1, 6.5, 7.5], "r²SCAN+rVV10": [0.25, 0.89, 4.8, 6.3, 7.3], "optB88-vdW": [0.33, 0.93, 4.4, 5.9, 7.0], "RPBE": [0.42, 0.95, 4.2, 5.8, 6.9], "bonds_at_the_saddle": "C–H 1.88 Å", "log10_prefactor": 14.1}, {"step": "CH* → C* + H*", "times": "4", "rev-vdW-DF2": [0.66, 1.14, 2.7, 4.7, 6.0], "r²SCAN+rVV10": [0.6, 1.11, 3.1, 5.0, 6.3], "optB88-vdW": [0.8, 1.27, 1.4, 3.6, 5.1], "RPBE": [0.64, 1.18, 2.4, 4.4, 5.8], "bonds_at_the_saddle": "C–H 1.90 Å", "log10_prefactor": 14.7}, {"step": "CH2* + C* → CH2C*", "times": "4", "rev-vdW-DF2": [-1.15, 0.48, 7.7, 8.6, 9.2], "r²SCAN+rVV10": [-1.08, 0.54, 7.1, 8.1, 8.8], "optB88-vdW": [-1.16, 0.51, 7.4, 8.3, 9.0], "RPBE": [-1.15, 0.53, 7.1, 8.1, 8.8], "bonds_at_the_saddle": "C–C 2.05 Å", "log10_prefactor": 12.8}, {"step": "CH2C* → CHC* + H*", "times": "4", "rev-vdW-DF2": [0.62, 1.16, 2.7, 4.7, 6.1], "r²SCAN+rVV10": [0.65, 1.19, 2.5, 4.5, 5.9], "optB88-vdW": [0.6, 1.17, 2.6, 4.6, 6.0], "RPBE": [0.57, 1.16, 2.7, 4.7, 6.1], "bonds_at_the_saddle": "C–H 1.68 Å", "log10_prefactor": 14.9}, {"step": "CHC* → C2* + H*", "times": "6", "rev-vdW-DF2": [0.34, 0.85, 4.5, 5.9, 6.9], "r²SCAN+rVV10": [0.3, 0.81, 4.9, 6.2, 7.1], "optB88-vdW": [0.47, 0.99, 3.0, 4.6, 5.8], "RPBE": [0.39, 0.97, 3.3, 4.9, 6.0], "bonds_at_the_saddle": "C–H 1.72 Å", "log10_prefactor": 13.4}, {"step": "CN* + H* → HCN*", "times": "4", "rev-vdW-DF2": [0.21, 0.71, 5.7, 7.1, 8.0], "r²SCAN+rVV10": [0.29, 0.7, 5.9, 7.2, 8.1], "optB88-vdW": [0.2, 0.74, 5.4, 6.8, 7.8], "RPBE": [0.25, 0.76, 5.3, 6.7, 7.7], "bonds_at_the_saddle": "C–H 1.58 Å", "log10_prefactor": 13.3}, {"step": "HCN* → HCN(g)", "times": "4", "rev-vdW-DF2": [1.32, 1.32, 2.8, 5.1, 6.8], "r²SCAN+rVV10": [1.52, 1.52, 0.7, 3.4, 5.3], "optB88-vdW": [1.23, 1.23, 3.7, 5.9, 7.4], "RPBE": [0.69, 0.69, 9.5, 10.6, 11.5], "log10_prefactor": 16.7}, {"step": "2 H* → H2*", "times": "14", "rev-vdW-DF2": [-0.04, 0.4, 9.3, 10.1, 10.7], "r²SCAN+rVV10": [-0.05, 0.37, 9.7, 10.4, 10.9], "optB88-vdW": [-0.09, 0.4, 9.4, 10.2, 10.7], "RPBE": [-0.01, 0.47, 8.7, 9.6, 10.2], "bonds_at_the_saddle": "H–H 1.59 Å", "log10_prefactor": 13.7}, {"step": "H2* → H2(g)", "times": "14", "rev-vdW-DF2": [0.58, 0.58, 9.0, 9.9, 10.6], "r²SCAN+rVV10": [0.73, 0.73, 7.4, 8.6, 9.5], "optB88-vdW": [0.52, 0.52, 9.7, 10.5, 11.1], "RPBE": [0.37, 0.37, 11.2, 11.7, 12.1], "log10_prefactor": 15.0}, {"step": "Ni* → Ni(s)", "times": "2", "reaction_energy_eV": {"rev-vdW-DF2": -0.06, "r²SCAN+rVV10": -0.2, "optB88-vdW": -0.02, "RPBE": 0.08}}, {"step": "31/7 Ni2Si(s) → 2/7 Ni31Si12(s) + Si*", "times": "0.7742", "reaction_energy_eV": {"rev-vdW-DF2": 0.79, "r²SCAN+rVV10": 0.94, "optB88-vdW": 0.69, "RPBE": 0.68}}, {"step": "Ni(s) + Si* → NiSi(s)", "times": "2", "reaction_energy_eV": {"rev-vdW-DF2": -0.54, "r²SCAN+rVV10": -0.59, "optB88-vdW": -0.5, "RPBE": -0.42}}, {"step": "31/19 NiSi(s) → 1/19 Ni31Si12(s) + Si*", "times": "1.226", "reaction_energy_eV": {"rev-vdW-DF2": 0.09, "r²SCAN+rVV10": 0.13, "optB88-vdW": 0.09, "RPBE": -0.04}}]}, {"dose": "SiCl4", "sum": "2/7 Ni31Si12(s) + SiCl4(g) → 31/7 Ni2Si(s) + 4 Cl*", "steps": [{"step": "SiCl4(g) → SiCl4*", "rev-vdW-DF2": [-0.95, 0.0, 4.8, 4.8, 4.7], "r²SCAN+rVV10": [-1.14, 0.0, 4.8, 4.8, 4.7], "optB88-vdW": [-0.99, 0.0, 4.8, 4.8, 4.7], "RPBE": [0.09, 0.09, 0.0, 0.4, 0.7]}, {"step": "SiCl4* → SiCl3* + Cl*", "rev-vdW-DF2": [-1.15, 0.4, 8.4, 9.1, 9.6], "r²SCAN+rVV10": [-1.18, 0.45, 7.9, 8.7, 9.3], "optB88-vdW": [-1.1, 0.44, 8.0, 8.8, 9.3], "RPBE": [-1.02, 0.5, 7.3, 8.2, 8.8], "bonds_at_the_saddle": "Si–Cl 2.08 Å", "log10_prefactor": 12.6}, {"step": "SiCl3* → SiCl2* + Cl*", "rev-vdW-DF2": [-0.22, 0.22, 10.3, 10.7, 10.9], "r²SCAN+rVV10": [-0.31, 0.11, 11.4, 11.6, 11.7], "optB88-vdW": [-0.08, 0.37, 8.7, 9.3, 9.8], "RPBE": [-0.03, 0.39, 8.4, 9.1, 9.6], "bonds_at_the_saddle": "Si–Cl 2.92 Å", "log10_prefactor": 12.6}, {"step": "SiCl2* → SiCl* + Cl*", "rev-vdW-DF2": [-0.13, 0.1, 11.6, 11.8, 11.9], "r²SCAN+rVV10": [-0.01, 0.17, 10.9, 11.2, 11.4], "optB88-vdW": [-0.16, 0.09, 11.8, 11.9, 12.0], "RPBE": [-0.35, 0.09, 11.7, 11.9, 12.0], "bonds_at_the_saddle": "Si–Cl 2.75 Å", "log10_prefactor": 12.7}, {"step": "SiCl* → Cl* + Si*", "rev-vdW-DF2": [-0.21, 0.32, 8.9, 9.5, 9.9], "r²SCAN+rVV10": [-0.26, 0.32, 9.0, 9.6, 10.0], "optB88-vdW": [-0.17, 0.35, 8.6, 9.2, 9.7], "RPBE": [0.03, 0.52, 6.8, 7.8, 8.4], "bonds_at_the_saddle": "Si–Cl 2.28 Å", "log10_prefactor": 12.3}, {"step": "0.1154 Ni31Si12(s) + Si* → 1.192 Ni3Si2(s)", "times": "52/21", "reaction_energy_eV": {"rev-vdW-DF2": -0.21, "r²SCAN+rVV10": -0.33, "optB88-vdW": -0.15, "RPBE": -0.11}}, {"step": "2 Ni3Si2(s) → 3 Ni2Si(s) + Si*", "times": "31/21", "reaction_energy_eV": {"rev-vdW-DF2": -0.19, "r²SCAN+rVV10": -0.08, "optB88-vdW": -0.22, "RPBE": -0.27}}]}, {"dose": "H2", "sum": "14 H2(g) + 6 C2* + 4 Cl* → 6 C2H4(g) + 4 HCl(g)", "steps": [{"step": "H2(g) → H2*", "times": "14", "rev-vdW-DF2": [-0.58, 0.0, 5.8, 5.7, 5.7], "r²SCAN+rVV10": [-0.73, 0.0, 5.8, 5.7, 5.7], "optB88-vdW": [-0.52, 0.0, 5.8, 5.7, 5.7], "RPBE": [-0.37, 0.0, 5.8, 5.7, 5.7]}, {"step": "H2* → 2 H*", "times": "14", "rev-vdW-DF2": [0.04, 0.44, 9.3, 10.0, 10.5], "r²SCAN+rVV10": [0.05, 0.41, 9.6, 10.2, 10.7], "optB88-vdW": [0.09, 0.48, 8.9, 9.6, 10.2], "RPBE": [0.01, 0.48, 8.9, 9.7, 10.2], "bonds_at_the_saddle": "H–H 1.59 Å", "log10_prefactor": 13.9}, {"step": "C2* + H* → CHC*", "times": "6", "rev-vdW-DF2": [-0.34, 0.51, 7.5, 8.5, 9.2], "r²SCAN+rVV10": [-0.3, 0.52, 7.5, 8.4, 9.1], "optB88-vdW": [-0.47, 0.52, 7.4, 8.4, 9.1], "RPBE": [-0.39, 0.58, 6.8, 7.9, 8.7], "bonds_at_the_saddle": "C–H 1.72 Å", "log10_prefactor": 13.0}, {"step": "CHC* + H* → CH2C*", "times": "6", "rev-vdW-DF2": [-0.62, 0.54, 7.1, 8.2, 8.9], "r²SCAN+rVV10": [-0.65, 0.53, 7.3, 8.3, 9.0], "optB88-vdW": [-0.6, 0.57, 6.9, 8.0, 8.8], "RPBE": [-0.57, 0.59, 6.7, 7.8, 8.6], "bonds_at_the_saddle": "C–H 1.68 Å", "log10_prefactor": 13.0}, {"step": "CH2C* + H* → CH2CH*", "times": "6", "rev-vdW-DF2": [-0.31, 0.59, 6.7, 7.8, 8.6], "r²SCAN+rVV10": [-0.27, 0.61, 6.5, 7.6, 8.4], "optB88-vdW": [-0.44, 0.56, 7.0, 8.1, 8.8], "RPBE": [-0.41, 0.59, 6.7, 7.8, 8.6], "bonds_at_the_saddle": "C–H 1.67 Å", "log10_prefactor": 13.0}, {"step": "CH2CH* + H* → C2H4*", "times": "6", "rev-vdW-DF2": [-0.5, 0.43, 8.6, 9.4, 10.0], "r²SCAN+rVV10": [-0.44, 0.45, 8.4, 9.2, 9.8], "optB88-vdW": [-0.56, 0.46, 8.3, 9.2, 9.8], "RPBE": [-0.63, 0.5, 7.9, 8.8, 9.5], "bonds_at_the_saddle": "C–H 1.88 Å", "log10_prefactor": 13.2}, {"step": "C2H4* → C2H4(g)", "times": "6", "rev-vdW-DF2": [1.36, 1.36, 2.3, 4.6, 6.2], "r²SCAN+rVV10": [1.53, 1.53, 0.4, 3.1, 4.9], "optB88-vdW": [1.32, 1.32, 2.7, 4.9, 6.5], "RPBE": [0.79, 0.79, 8.3, 9.6, 10.5], "log10_prefactor": 16.5}, {"step": "Cl* + H* → HCl*", "times": "4", "rev-vdW-DF2": [1.07, 1.12, 2.1, 4.2, 5.7], "r²SCAN+rVV10": [1.16, 1.21, 1.1, 3.4, 5.0], "optB88-vdW": [1.04, 1.11, 2.3, 4.4, 5.9], "RPBE": [0.94, 1.0, 3.4, 5.3, 6.7], "bonds_at_the_saddle": "Cl–H 1.34 Å", "log10_prefactor": 14.1}, {"step": "HCl* → HCl(g)", "times": "4", "rev-vdW-DF2": [0.49, 0.49, 9.5, 10.2, 10.7], "r²SCAN+rVV10": [0.6, 0.6, 8.3, 9.2, 9.9], "optB88-vdW": [0.49, 0.49, 9.5, 10.2, 10.7], "RPBE": [0.12, 0.12, 13.0, 13.1, 13.1], "log10_prefactor": 14.5}]}]}, "competing_reactions": {"fastest_steps_of_each_reactant_and_ligand": {"Ni(iPr-dad)2*": [{"step": "Ni(iPr-dad)2* → Ni(CH3CH(CH2)NCHCHNCH(CH3)CH3)(iPr-dad)* + H*", "values": "as above"}, {"step": "Ni(iPr-dad)2* → Ni(iPr-dad)* + iPr-dad*", "rev-vdW-DF2": [-2.4, 1.0, 1.7, 3.7, 5.0], "r²SCAN+rVV10": [-2.36, 1.15, 0.1, 2.4, 3.9], "optB88-vdW": [-2.04, 0.97, 2.0, 3.9, 5.2], "RPBE": [-1.59, 1.26, -1.1, 1.3, 3.0], "bonds_at_the_saddle": "Ni–N 2.58 Å", "log10_prefactor": 12.4}, {"step": "Ni(iPr-dad)2* → Ni(iPr-dad)2(g)", "rev-vdW-DF2": [2.17, 2.17, -3.0, 1.0, 3.8], "r²SCAN+rVV10": [2.9, 2.9, -10.8, -5.4, -1.7], "optB88-vdW": [2.31, 2.31, -4.5, -0.2, 2.7], "RPBE": [-0.31, 0.0, 13.0, 13.1, 13.1], "log10_prefactor": 20.1}], "SiCl4*": [{"step": "SiCl4* → SiCl3* + Cl*", "values": "as above"}, {"step": "SiCl4* → SiCl4(g)", "rev-vdW-DF2": [0.95, 0.95, 6.8, 8.4, 9.4], "r²SCAN+rVV10": [1.14, 1.14, 4.7, 6.6, 8.0], "optB88-vdW": [0.99, 0.99, 6.4, 8.0, 9.1], "RPBE": [-0.09, 0.0, 13.0, 13.1, 13.1], "log10_prefactor": 16.7}], "H2*": [{"step": "H2* → 2 H*", "values": "as above"}, {"step": "H2* → H2(g)", "values": "as above"}], "iPr-dad*": [{"step": "iPr-dad* → CH3CH(CH2)NCHCHNCH(CH3)CH3* + H*", "rev-vdW-DF2": [0.76, 1.18, 0.9, 2.9, 4.3], "r²SCAN+rVV10": [0.81, 1.36, -1.0, 1.3, 2.9], "optB88-vdW": [0.74, 1.15, 1.2, 3.1, 4.5], "RPBE": [0.62, 1.18, 0.9, 2.9, 4.3], "bonds_at_the_saddle": "C–H 1.66 Å", "log10_prefactor": 13.2}, {"step": "iPr-dad* → iPr-dad(g)", "values": "as above"}]}, "the_precursor_alone": {"about": "One dose and purge of the precursor on the clean face at 400 °C, in rev-vdW-DF2's simulation.", "gases_given_off_less_taken_up_per_nm2": {"H2(g)": 11, "HCN(g)": 5.1, "Ni(iPr-dad)2(g)": -1.7, "CH3CHCH2(g)": 1.4, "CH2CCH2(g)": 1.3, "iPr-dad(g)": 0.88, "C2H2(g)": 0.14}, "left_on_each_nm2": {"C2*": 3.5, "Ni*": 0.1}, "one_of_its_routes": "12/7 Ni2Si(s) + Ni(iPr-dad)2(g) → 1/7 Ni31Si12(s) + 2 iPr-dad(g)", "steps": [{"step": "Ni(iPr-dad)2(g) → Ni(iPr-dad)2*", "values": "as above"}, {"step": "Ni(iPr-dad)2* → Ni(iPr-dad)* + iPr-dad*", "values": "as above"}, {"step": "Ni(iPr-dad)* → Ni* + iPr-dad*", "values": "as above"}, {"step": "iPr-dad* → iPr-dad(g)", "times": "2", "values": "as above"}, {"step": "Ni* → Ni(s)", "values": "as above"}, {"step": "31/7 Ni2Si(s) → 2/7 Ni31Si12(s) + Si*", "times": "0.3871", "values": "as above"}, {"step": "Ni(s) + Si* → NiSi(s)", "values": "as above"}, {"step": "31/19 NiSi(s) → 1/19 Ni31Si12(s) + Si*", "times": "0.6129", "values": "as above"}]}, "by_thermodynamics": {"about": "Each reactant's most favourable overall reaction by itself or with the film, whatever its rate, among the calculated solids and this network's gases, by rev-vdW-DF2's free energy at 300 °C.", "Ni(iPr-dad)2": {"reaction": "15 Ni2Si(s) + Ni(iPr-dad)2(g) → Ni31Si12(s) + Si3N4(s) + 8 C(s) + 8 CH4(g)", "electronic energy, and free energy at 200, 300 and 400 °C with each gas at 1 bar, in eV": {"rev-vdW-DF2": [-9.31, -14.12, -14.98, -15.81], "r²SCAN+rVV10": [-10.13, -14.93, -15.79, -16.63], "optB88-vdW": [-10.22, -15.02, -15.88, -16.72], "RPBE": [-8.78, -13.59, -14.44, -15.28]}, "agreement": "The functionals agree on the sign at 300 °C, where they differ by up to 1.44 eV, or 9% of its mean size."}, "SiCl4": "none", "H2": "none"}, "decomposition_in_the_gas": {"method": "Single points in Gaussian bases in our DFT code, on PBE0-D3(BJ) structures, for the single steps that a search with the learned potential OrbMol-v2 found likeliest. Saddles have transition-state theory's rates, and bonds that break without one a ceiling, from rejoining at every collision. The rates are for 10 Pa of the vapour in 100 Pa of N2, and are forward ones alone, so less is lost where the products rejoin. Surfaces, chains and routes of several steps aren't counted, and can be far faster. Against 5 measured rates of silanes' and aluminium alkyls' eliminations at high pressure, the rates were off by a mean factor of 18.1 in ωB97M-V, 19.8 in PBE0-D3(BJ) and 86.0 in r²SCAN-D4. As free-energy barriers, in ωB97M-V, 8 differences between them of over 0.2 eV (0.68 on average) were 29% off, and 100% had the right sign. So ωB97M-V missed our pass mark (tenfold, with differences under 50% off and 85% right in sign). No transition metal's rate was checked, nor the slowing at low pressure. These rates aren't in the simulation.", "Ni(iPr-dad)2": {"fastest_at_400_°C": "Ni(iPr-dad)2 → Ni(iPr-dad) + iPr-dad", "doubts": ["Some of these results are doubtful; see the notes after them."], "log10 of a ceiling on the calculated channels' forward rate per second at 200, 300 and 400 °C": {"ωB97M-V": [-4.8, -0.2, 3.0], "PBE0-D3(BJ)": [-4.6, -0.4, 2.6], "r²SCAN-D4": [-3.1, 0.8, 3.5], "ωB97M(2)": [-3.0, 1.3, 4.3]}, "notes_on_the_results": {"doubts": ["The fastest channel, Ni(iPr-dad)2 → Ni(iPr-dad) + iPr-dad, needs a change of spin, so its real rate may be lower by many powers of ten."]}}, "SiCl4": {"fastest_at_400_°C": "SiCl4 → SiCl3 + Cl", "log10 of a ceiling on the calculated channels' forward rate per second at 200, 300 and 400 °C": {"ωB97M-V": [-33.7, -25.2, -19.3], "PBE0-D3(BJ)": [-31.8, -23.6, -18.0], "r²SCAN-D4": [-31.6, -23.5, -17.9], "ωB97M(2)": [-33.3, -24.9, -19.1], "CCSD(T)": [-32.7, -24.4, -18.6]}}, "H2": {"fastest_at_400_°C": "H2 → 2 H", "log10 of a ceiling on the calculated channels' forward rate per second at 200, 300 and 400 °C": {"ωB97M-V": [-39.8, -31.6, -25.8], "PBE0-D3(BJ)": [-38.0, -30.1, -24.5], "r²SCAN-D4": [-39.4, -31.3, -25.6], "ωB97M(2)": [-39.8, -31.6, -25.8], "CCSD(T)": [-40.2, -31.9, -26.1]}}}}, "simulated_growth": {"about": "Simulated every 25 °C. Growth is the metal's atoms a nm² in the last cycle, and counts from 0.15. It's unlimited, as in chemical vapour deposition, if it's over 30 or if a dose of the precursor by itself still deposits over a quarter as much after 200 to 1,900 s of it, on the shared steps, which lack any traps or routes that this cycle's add. That deposit may then still be changing, by tenfold or more. What one reactant deposits otherwise is named at about that share, and etching is a net loss of the metal. Such rates assume an endless supply of gas. Self-limited growth needn't be saturated, since the cycle may clear the residues that stop a reactant by itself. A window is where growth is self-limited, the metal's share of the deposit is within 9 at.% of the film's, the precursor doesn't go on depositing with its residues, and no foreign solid is named. One is named only if it's favoured at the end of every dose (in unlimited growth, of the precursor's), among the elements and the incomplete set of compounds, nearly all binary, that were calculated. The face also has to hold over one atom a nm² of each of its foreign elements, even if only in whole ligands, so a solid may be favoured within a window too. Of several, the one that gains most for each of its atoms is named, though another may be more stable. Wherever growth passed those tests as self-limited, up to five cycles were also run with the precursor's dose 100 times as long, and likewise with that of any co-reactant with Al or Zn. The precursor's part of a deposit is its metal, and that co-reactant's is all the rest. Unless that part was then under 4.5 atoms a nm², or under 7.5 times the usual growth, whole runs followed with the dose 10 and 100 times as long, and one that swings gives its mean. A rise from one length to the next is steep if each usual dose's length adds over 0.15 atoms a nm², and over a quarter of the usual growth. Growth doesn't count as self-limited where that part passes 45 atoms a nm² (80 for the precursor on a metal, with a co-reactant of Si or B, or with one of Al or Zn where the precursor alone deposits under 0.15) with or after a steep rise, even if it then levels off. Where the hundredfold dose gave under 45, but over 13.5 and over 22.5 times the usual growth, a dose 1,000 times as long was run too, which counts only if its own rise is steep. All those runs start from the clean face, which a longer dose can poison sooner, so a rise can be missed. The amounts are given up to 400 °C, and not for the further runs. All four functionals put every checked deposition from a halide, a carbonyl or RuO4 too far uphill, by about half of its enthalpy's mean size, so a lack of growth, or etching, may be false even where they agree.", "doubt": "Any metal from the precursor by itself grows at this compound face's rates, though it would soon cover the face, so such growth may be false. At 250 to 275 °C in optB88-vdW the deposit rises in step with the precursor's dose, though the precursor alone deposits almost nothing. That run has only the shared steps, and may crowd the precursor's own O, N or Si differently, so either result may be false. The precursor's carbon has no sink in the model's main runs, so any that stays shuts the face, and limits the growth by assumption. A lack of deposition by the precursor alone, or a window's upper end, is therefore no sign that it's stable. In the other limit, if its carbon can also become graphite with no barrier, which may be too easy, the precursor alone first goes on depositing at 225 °C in rev-vdW-DF2. Only bare C atoms and chains become graphite, so any other fragments can jam the face, and delay that by over 100 K. Growth counts as self-limited at 325 to 600 °C in r²SCAN+rVV10, though it's unlimited at a lower temperature. Only thresholds tell the two apart, so it may still rise in step with the dose. In rev-vdW-DF2 at 325 to 400 °C a dose converts or removes nearly all of the main solid in the one layer within reach, so with a deeper reach it might go on.", "rev-vdW-DF2": {"°C": [100, 150, 200, 250, 300, 350, 400], "Ni in a cycle": [0.012, 0.028, 0.92, 1.7, 4.8, 2.9, 1.7], "Si in a cycle": [0.0079, 0.03, 0.86, 1.1, 1.9, 1.4, 0.76], "Ni from the precursor alone, with no sink for its carbon": [0, 0.0087, 0.014, 0.0081, 0, 0, 0], "the same if its residues can form solids": [0, 0.0087, 0.015, 0.81, 0, 0, 0], "Ni from the precursor alone, if its residues can form solids, and its carbon graphite, with no barrier": [0, 0.0087, 0.014, 1.5, 6.4, 20, 46], "atoms a nm² in a cycle with longer doses of Ni(iPr-dad)2": {"250 °C": {"times as long": [1, 10, 100], "Ni": [1.7, 6.0, 38], "Si": [1.1, 1.0, 1.0]}, "275 °C": {"times as long": [1, 10, 100], "Ni": [2.9, 17, 40], "Si": [1.5, 1.3, 1.3]}}, "still_changing_in_the_last_cycle": "100 to 150 °C", "C left in broken ligands by its first dose": [6.0, 10, 10, 5.5, 4.2, 8.7, 7.0], "at_150_°C_where_the_cycles_give_no_growth": {"left_on_each_nm2": {"SiCl*": 5.7, "Si*": 1.9, "CH2C(CH2)NC*": 1.7, "CH3CH(CH2)NCHCNCCH2*": 0.4}, "most_limiting_step": "CH2C(CH2)NC* → CH2CCH2* + CN*, in the dose and purge of H2. Its barrier on the bare face is 1.39 eV. Made ten times faster both ways, it raises the growth a few cycles later from 0.028 to 0.089, the most of 37 tried that pile up no residue. Over the last 20 of 200 more cycles the mean growth is 0.076 with that haste, and 0.028 without."}}, "r²SCAN+rVV10": {"°C": [100, 150, 200, 250, 300, 350, 400], "Ni in a cycle": [0, 0, 0.22, 2.5, 3.1, 7.2, 6.5], "Si in a cycle": [0, 0.022, 0.13, 1.2, 1.5, 1.6, 1.8], "Ni from the precursor alone, with no sink for its carbon": [0, 0, 0, 0.13, 2.1, 0, 0], "the same if its residues can form solids": [0, 0, 0, 0.13, 2.6, 0, 0], "Ni from the precursor alone, if its residues can form solids, and its carbon graphite, with no barrier": [0, 0, 0, 0.16, 3.5, 20, 230], "still_changing_in_the_last_cycle": "150 °C", "C left in broken ligands by its first dose": [5.9, 11, 13, 12, 7.6, 11, 15], "at_175_°C_where_the_cycles_give_no_growth": {"left_on_each_nm2": {"CH2C(CH2)NC*": 3.0, "SiCl2*": 2.2, "SiCl*": 1.8, "Si*": 1.2}, "most_limiting_step": "CH2C(CH2)NC* → CH2CCH2* + CN*, in the dose and purge of H2. Its barrier on the bare face is 1.46 eV. Made ten times faster both ways, it raises the growth a few cycles later from 0.019 to 0.1, the most of 39 tried that pile up no residue. Over the last 20 of 200 more cycles the mean growth is 0.11 with that haste, and 0.019 without."}}, "optB88-vdW": {"°C": [100, 150, 200, 250, 300, 350, 400], "Ni in a cycle": [0, 0.3, 1.9, 4.0, 42, 160, 250], "Si in a cycle": [0, 0.15, 0.98, 1.7, 1.6, 1.8, 1.8], "Ni from the precursor alone, with no sink for its carbon": [0.0063, 0, 0.29, 0, 0, 160, 250], "Ni from the precursor alone, if its residues can form solids, and its carbon graphite, with no barrier": [0.0063, 0, 0.21, 0, 0, 180, 350], "atoms a nm² in a cycle with longer doses of Ni(iPr-dad)2": {"225 °C": {"times as long": [1, 10, 100], "Ni": [2.1, 5.2, 30], "Si": [1.1, 0.87, 0.87]}, "250 °C": {"times as long": [1, 10, 100], "Ni": [4.0, 26, 210], "Si": [1.7, 1.2, 1.2]}, "275 °C": {"times as long": [1, 10, 100], "Ni": [14, 110, 980], "Si": [1.5, 1.5, 1.5]}}, "C left in broken ligands by its first dose": [5.6, 11, 11, 8.3, 3.6, 2.5, 2.7], "at_125_°C_where_the_cycles_give_no_growth": {"left_on_each_nm2": {"SiCl*": 6.4, "CH2C(CH2)NC*": 1.8, "CH2C(CH2)NCCHN*": 0.55, "Si*": 0.44}, "most_limiting_step": "HCN* → HCN(g), in the dose and purge of H2. Its barrier on the bare face is 1.23 eV. Made ten times faster both ways, it raises the growth a few cycles later from 0.035 to 0.076, the most of 25 tried that pile up no residue. Over the last 20 of 200 more cycles the mean growth is 0.068 with that haste, and 0.036 without."}}, "RPBE": {"°C": [100, 150, 200, 250, 300, 350, 400], "Ni in a cycle": [0, 0, 0, 0, 0, 0, 0], "Si in a cycle": [0, 0, 0, 0, 0, 0, 0], "Ni from the precursor alone, with no sink for its carbon": [0, 0, 0, 0, 0, 0, 0], "Ni from the precursor alone, if its residues can form solids, and its carbon graphite, with no barrier": [0, 0, 0, 0, 0, 0, 0], "C left in broken ligands by its first dose": [0, 0, 0, 0, 0, 0, 0], "at_400_°C_where_the_cycles_give_no_growth": {"left_on_each_nm2": {"Si*": 1.3}}}, "rev-vdW-DF2, if every adsorbate crowds every other": {"50 to 75 °C": "no growth of Ni2Si", "100 to 150 °C": "no growth of Ni2Si, with solid Si3N4 favoured", "175 to 200 °C": "self-limited growth, with solid Si3N4 favoured", "225 °C": "self-limited growth", "250 °C": "unlimited growth, with solid C favoured", "275 to 325 °C": "unlimited growth, off the film's composition, with solid C favoured", "350 °C": "self-limited growth, off the film's composition; the precursor by itself deposits more if its residues can form Ni3C (which is unstable to its elements at 300 °C, and so stands for an impure film)", "375 °C": "self-limited growth, off the film's composition", "400 to 525 °C": "self-limited growth", "550 °C": "self-limited growth; the precursor by itself deposits more if its residues can form Ni3C (which is unstable to its elements at 300 °C, and so stands for an impure film)", "575 °C": "unlimited growth, with solid C favoured; the precursor by itself deposits more if its residues can form Ni3C (which is unstable to its elements at 300 °C, and so stands for an impure film)", "600 °C": "etching; the precursor by itself deposits more if its residues can form Ni3C (which is unstable to its elements at 300 °C, and so stands for an impure film)", "625 °C": "etching", "650 °C": "etching; a dose converts or removes nearly all of the main solid within reach, so the amounts may depend on that assumed depth"}, "rev-vdW-DF2, if a metal atom can join or leave the film with one halogen, as at a kink": {"50 to 75 °C": "no growth of Ni2Si", "100 to 150 °C": "no growth of Ni2Si, with solid Si3N4 favoured", "175 to 200 °C": "self-limited growth, off the film's composition, with solid Si3N4 favoured", "225 °C": "self-limited growth, off the film's composition", "250 °C": "self-limited growth; the precursor by itself deposits more if its residues can form Ni3C (which is unstable to its elements at 300 °C, and so stands for an impure film)", "275 to 300 °C": "self-limited growth", "325 to 400 °C": "self-limited growth; a dose converts or removes nearly all of the main solid within reach, so the amounts may depend on that assumed depth", "425 to 550 °C": "self-limited growth", "575 °C": "no growth of Ni2Si", "600 to 625 °C": "etching", "650 °C": "etching; a dose converts or removes nearly all of the main solid within reach, so the amounts may depend on that assumed depth"}}, "one_simulated_cycle": {"about": "Cycle 13 of rev-vdW-DF2's simulation at 350 °C, on each nm². Only the largest amounts are given.", "doses": [{"dose": "Ni(iPr-dad)2", "gases_given_off_less_taken_up": {"H2(g)": 16, "HCN(g)": 8.6, "Ni(iPr-dad)2(g)": -2.9, "CH3CHCH2(g)": 2.8, "CH2CCH2(g)": 2.7, "iPr-dad(g)": 1.5, "C2H2(g)": 0.17}, "left_after_its_purge": {"C2*": 4.3, "Ni*": 0.45}, "change_in_solids": {"Ni2Si(s)": -3.8, "Ni3Si(s)": 0.48, "Ni31Si12(s)": 0.28}}, {"dose": "SiCl4", "gases_given_off_less_taken_up": {"SiCl4(g)": -1.5, "SiCl2(g)": 0.14, "HCl(g)": 0.0067}, "left_after_its_purge": {"Cl*": 4.8, "C2*": 4.4, "NiCl2*": 0.42, "NiCl*": 0.14}, "change_in_solids": {"Ni2Si(s)": 5.7, "Ni3Si(s)": -0.49, "Ni31Si12(s)": -0.33}}, {"dose": "H2", "gases_given_off_less_taken_up": {"H2(g)": -11, "HCl(g)": 5.7, "C2H4(g)": 4.2, "C2H2(g)": 0.17}, "left_after_its_purge": {}, "change_in_solids": {"Ni2Si(s)": -0.77, "Ni31Si12(s)": 0.065}}]}, "simulated_window_up_to_400_°C": {"rev-vdW-DF2": "275 to 400 °C", "r²SCAN+rVV10": "325 °C", "optB88-vdW": "225 °C", "RPBE": "none", "agreement": "The functionals disagree on whether there is one.", "rev-vdW-DF2, if every adsorbate crowds every other": "225 and 400 °C", "rev-vdW-DF2, if the steps whose tops weren't found have no barrier": "275 to 400 °C", "rev-vdW-DF2, if a metal atom can join or leave the film with one halogen, as at a kink": "275 to 400 °C", "what the precursor's own deposition leaves of each window if its carbon can also become graphite with no barrier": {"rev-vdW-DF2": "none", "r²SCAN+rVV10": "none", "optB88-vdW": "225 °C"}, "caveat": "Within rev-vdW-DF2's window, a long dose of the precursor by itself favours solid C. It might go on decomposing on that solid, which the model can't show, so a real window may end far lower.", "solids_within_a_cycle": "At 350 °C rev-vdW-DF2 favours solid C after Ni(iPr-dad)2, by 1.23 eV an atom; and C after SiCl4, by 1.05 eV an atom. The model keeps such atoms on top, for another dose to remove, so a real film may be less pure, or that solid.", "self-limited growth, without the window's other conditions": {"rev-vdW-DF2": "175 to 400 °C", "r²SCAN+rVV10": "200 to 250 and 325 to 400 °C", "optB88-vdW": "150 to 225 °C", "RPBE": "none"}}}